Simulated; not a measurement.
{"formula": "La3Co7Pd2", "space_group": "R-3m", "property": "magnetic ground state among collinear orders", "method": {"name": "r²SCAN", "program": "dft", "known_error": "On metals of V to Ni other than oxides and halides in our tests, it told rightly whether a magnet has a net moment or is an antiferromagnet in 82 of 96, made strong magnets' net moments 14% too large on average, and gave moments to 13 of 22 that have no magnetic order. Its competing phases and elements may have used any of our builds. Put on one zero, their energies agreed within 0.13 meV per atom in nine of ten, but about one magnetic run in fifty ended in another state."}, "notes": ["The moments are spins alone, and a site's is that within a sphere whose radius is about 0.4 of its atom's shortest bond.", "A label such as La2 counts that element's sites, in the structure's order.", "Moments that are too large can reverse the polarisation's sign, as they do in iron.", "r²SCAN puts the magnetic metals Cr, Fe and Co too low in energy beside many of their compounds, so one that has been made can seem unstable, most of all where that element is among its competing phases.", "In our tests r²SCAN made most magnetic metals' net moments too large, a few by over half. A weak moment can be several times too large, and even a large one may not be real."], "caution": "Some of these results are doubtful; see the notes after them.", "values": {"magnetic_order": "ferrimagnetic", "kind_of_order_is_decided_in_this_method": false, "net_moment_μB_per_formula_unit": 1.84, "magnetisation_T": 0.11, "site_moments_μB": {"La2": [0.12, -0.22], "Co1": 1.62, "Co2": [1.76, -1.61], "Pd": [0.04, 0.01]}, "spin_polarisation_at_fermi_level_percent": -25, "list_of_orders": [{"order": "the ground state's order (spins opposed in none of the Co2–Co2 pairs at 2.48 Å, half of the Co1–Co2 pairs at 2.71 Å and all of the Co2–Co2 pairs at 4.48 Å)", "energy_meV_per_magnetic_atom": -32}, {"order": "spins opposed in none of the Co2–Co2 pairs at 2.48 Å, none of the Co1–Co2 pairs at 2.71 Å and all of the Co2–Co2 pairs at 4.48 Å", "energy_meV_per_magnetic_atom": -17.0}, {"order": "parallel spins", "energy_meV_per_magnetic_atom": 0}]}, "structure": {"cell": {"a": 5.062, "c": 27.008}, "sites": [["La", "3a", 0, 0, 0], ["La", "6c", 0, 0, 0.1385], ["Co", "3b", 0, 0, 0.5], ["Co", "18h", 0.1684, 0.8316, 0.2512], ["Pd", "6c", 0, 0, 0.3323]], "relaxed_in": "r²SCAN", "starting_structure": "a guess, made by putting other elements into a known structure and scaling its cell"}, "ground_state": {"method": "r²SCAN", "program": "dft", "energy_above_hull_meV_per_atom": 196}, "notes_on_the_results": {"notes": ["By their coarse meshes of k-points, the list's energies can be several meV off.", "The polarisation is averaged over about 0.1 eV, and is negative since it favours the minority spin.", "The magnetic order is undecided, since most of the net moment is that of Co spins, alone or in chains or layers, on which the other spins' couplings largely cancel, and no order was obtained that differs only in that these alternate. The values are for the one that ends lowest. Spins are parallel out to 2.56 Å, and opposed in half of the Co1–Co2 pairs at 2.70 Å.", "This is the lowest state found from 20 collinear starts. The list's distances and energies, per Co, are from rougher runs with fewer k-points, on the structure relaxed from parallel spins. With the two compared states relaxed and with the full k-points, this state lies 34 meV per Co below parallel spins. The list leaves out further states, from +34 up.", "In its magnetic order, a distortion shifts atoms by up to 0.01 Å, which is averaged out in the structure that is given."]}}